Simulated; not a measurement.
{"formula": "WO3", "space_group": "P2_1/c", "property": "point defect", "of": {"defect": "Y on W's site"}, "method": {"name": "r²SCAN supercell at one k-point, searched from several starting structures in PBEsol, relaxed in VASP, given its energies by single points in our DFT code, corrected for its size, and set against HSE06's band edges, with VASP's changes of energy in a larger supercell of 160 atoms", "program": "VASP 6.6.1 for the supercells' structures, with our DFT code for their energies, our DFT code for the band edges and the permittivity, and pydefect 0.10.1 for the correction", "known_error": "This sort of defect wasn't checked systematically, but donors' levels deeper than 0.1 eV were 0.4 eV from measured ones on average, and anion vacancies' 0.6 eV; formation energies were 0.5 eV off for Schottky and Frenkel pairs, nearly all in halides, and a like calculation of neutral oxygen vacancies was 0.8 eV off; those tests had no larger supercell. All those tests but the oxygen vacancies' had VASP's energies for the supercells, and not our DFT code's. The cells weren't relaxed again in our DFT code, which would usually change the energies only slightly. A capture's relaxation and emission peak are more sensitive to that."}, "notes": ["Charges from +3 to −3 were calculated, in a supercell of 64 atoms whose images lie 10.4 Å apart. There, at one mean-value k-point, away from Γ, VASP relaxed 82 defect structures with PBEsol, and then, with r²SCAN, the best at each charge that the defect held. A relaxation stops, often at its first step in the second functional, once it is predicted to gain under 4 meV more in the first or 8 meV in the second, and that gain is counted. One that runs out of steps may have up to 50 meV left. The size correction (after Kumagai and Oba) uses a static permittivity of 10 to 60 by axis.", "O₂ is taken as no richer than at 1000 K and 1 bar, and all else is at 0 K.", "The remaining notes are on the crystal's structure and ground state.", "The gap in r²SCAN is typically 20 to 30% too narrow, by our tests."], "caution": "Some of these results are doubtful; see the notes after them.", "structure": {"cell": {"a": 5.285, "b": 5.193, "c": 7.742, "beta": 91.37}, "sites": [["W", "4e", 0.2458, 0.2351, 0.2139], ["O", "4e", 0.0395, 0.5372, 0.2827], ["O", "4e", 0.2482, 0.1849, 0.4941], ["O", "4e", 0.4687, 0.5315, 0.7173]], "relaxed_in": "r²SCAN", "starting_structure": "a calculated one from the Materials Project"}, "values": {"host_band_gap_eV": 3.09, "stable_charges": null, "transition_levels": [{"charges": "+2/0", "above_valence_band_eV": 0.89, "below_conduction_band_eV": 2.2}, {"charges": "0/-1", "above_valence_band_eV": null, "below_conduction_band_eV": null}, {"charges": "-1/-3", "above_valence_band_eV": null, "below_conduction_band_eV": null}], "formation_energy_with_fermi_level_at_valence_band_top_eV": {"+2": 3.34, "+1": 4.26, "0": 5.12, "-1": null, "-3": 9.58}, "formation_energy_with_fermi_level_in_mid_gap_eV": 4.95, "growth_for_these_energies": {"favours_the_defect": "most", "chemical_potentials_from_elements_at_0_K_eV": {"Y": -8.68, "W": -5.95}, "in_equilibrium_with": ["O₂ gas at 1000 K and 1 bar", "solid Y₂W₃O₁₂ from the Materials Project"]}, "unpaired_electrons": {"+2": 1, "0": 1, "-1": 0, "-3": 0}}, "ground_state": {"method": "r²SCAN", "program": "our DFT code", "energy_above_hull_meV_per_atom": 0, "magnetic_order": "none"}, "notes_on_the_results": {"notes": ["Aligned by the mean electrostatic potential, HSE06's valence-band top lies 0.68 eV below r²SCAN's, and its conduction-band bottom 0.28 eV above r²SCAN's, whose gap is 2.12 eV with the supercell's settings. These values leave out spin–orbit coupling, which narrows the ground state's gap by 0.02 eV. Unless it is said below, a deep level stays put while those edges move, so its depth changes by that edge's shift.", "The formation energies and levels are from single points in our DFT code with r²SCAN, at the same k-point, on the structures that VASP relaxed: the perfect cell's and the defect's at charges of +3, +2, +1, 0, −1 and −3, and also as the trapped hole distorts it. The elements' energies are our DFT code's too, as the chemical potentials are. The structures, the spins, the orbitals that decide which states count, the changes in the larger supercell and the relaxation that follows a capture are VASP's. So are r²SCAN's own gap and band edges above.", "With r²SCAN, VASP also relaxed the states that are stable or nearly so in a larger supercell, of 160 atoms whose images lie 13.9 Å apart, and corrected them likewise. That changed their energies by +0.67 eV at +2, +0.44 eV at +1, +0.17 eV at 0, +0.22 eV at −1, +0.29 eV at −2 with the hole trapped, +0.01 eV at −2 with the hole trapped in another way and +0.02 eV at −3. The results include those changes, while the structures, the relaxation that follows a capture and any other state's energy are the first cell's. Counting from the valence-band top, the first cell alone gave (+2/0) at 1.14 eV; (0/−3) at 1.54 eV. Not all of that is settled. A still larger cell might move (+2/0) by up to as much again, either way.", "The level (+2/0) takes more than one electron at once, but there the charge +1 lies 0.03 eV higher, so near that a negative U isn't shown.", "At a charge of −3, it has 6 O at 2.13 to 2.34 Å, where W had 6 O at 1.75 to 2.18 Å. At a charge of 0, with one unpaired electron and 92% of the atoms' spin on two O, it has 6 O at 2.13 to 2.27 Å, where W had 6 O at 1.75 to 2.18 Å, and lies 0.5 Å off the site, and one O atom has moved 1.7 Å off its site, and two O have formed a bond of 1.35 Å. At a charge of +2, with one unpaired electron and 85% of the atoms' spin on three O, it has 5 O at 2.13 to 2.36 Å, where W had 6 O at 1.75 to 2.18 Å (of which 1 O is now 2.79 Å away), and lies 0.4 Å off the site, and one O atom has moved 2.5 Å off its site, and two O have formed a bond of 1.34 Å.", "No figures are given for its capture of an electron at a charge of +2, since the larger supercell changed the energies of the two charges very unequally, but the atoms' relaxation between them was calculated only in the smaller one.", "At a charge of +3 and −1 at least one starting structure didn't settle, or rearranged the whole cell, and is left out.", "The closed shell at a charge of −1 came out unstable beside a stable open one, from whose structure it wasn't started. So a lower form or spin of it may have been missed, and its energy and levels aren't settled.", "These numbers aren't settled, and are only for information. The charges that came out stable are +2, 0 and −3. With the Fermi level at the valence-band top, the formation energy came out at 7.62 eV at a charge of −1. Counted from the valence-band top, the runs put the level (0/−3) at 1.49 eV.", "With the Fermi level at the valence-band top, the formation energy is 8.60 eV at a charge of −2. By these runs that charge is never stable.", "Its structure at a charge of −1 isn't described here, and may differ by bonds that are broken or made. At a charge of +2 the larger supercell changed the energy by far more than is usual, so the two cells may have relaxed to different structures, and the energies and levels there are less sure. Only the nearest neighbours are listed, so longer bonds may be left out. Where Y has a partly filled d shell, its levels are less sure, since r²SCAN misplaces such a shell. In such a compound of W, HSE06's gap may be too wide as well as too narrow, and the levels' depths err with it. The edges' error also passes into the formation energies of charged states, and of those with a shallow or localised carrier.", "This defect has no settled list of stable charges in r²SCAN, HSE06 or DD-RSH-CAM, so the functionals aren't compared on those, or on whether it has donor or acceptor levels. No level has a value in two of them. These results aren't independent: each hybrid starts from r²SCAN's structures and spins and tries no other charge, and r²SCAN takes HSE06's band edges. The programs differ too, since r²SCAN's energies are our DFT code's and a hybrid's are VASP's, which can account for part of any disagreement. In r²SCAN, the two programs put this defect's levels up to 0.06 eV apart, or 1.9% of the gap."]}, "run_times": {"this_property": ["Our DFT code, r²SCAN single point, 9 runs: from 5 s (16 atoms, 48 k-points) to 64 s (64 atoms, 1 k-point, spin-polarised) on 4 vCPUs, summing to 4.3 min.", "Our DFT code, HSE06 single point with band energies (16 atoms, 48 k-points, bands at 4 k-points): 72 s on 16 vCPUs (Intel Xeon).", "Our DFT code, r²SCAN single point with band energies, 2 runs (16 atoms, 96 k-points): 7 s (bands at 4 k-points) and 13 s (bands at 14 k-points) on 4 vCPUs.", "Our DFT code, r²SCAN DFPT Γ-point phonons, permittivity and Born charges with their ground state (16 atoms, 72 k-points, further k-points of its own for the field's response): 84 s on 16 vCPUs (Intel Xeon).", "pydefect, finite-size charge corrections, 101 runs: 2 to 11 s each on 4 vCPUs (AMD EPYC), summing to 4.3 min.", "Its runs, timed or not, include those on the perfect crystal, and any on an element, but not those behind its hull of competing phases."]}}